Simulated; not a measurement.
{"formula": "MgZnO2", "space_group": "P3m1", "property": "lattice thermal conductivity", "of": {"temperature_K": 600}, "method": {"name": "the phonons' Boltzmann equation with three-phonon, four-phonon and isotope scattering, and wave-like tunnelling between branches, on forces from r²SCAN", "program": "The DFT code, phono3py 4.13 and FourPhonon 1.3, with our own scripts for the force constants", "known_error": "In our test of r²SCAN near 300 K on 44 crystals that are bonded in three dimensions, it lay typically 13% above single crystals' measured values and 50% above polycrystals', and one in ten was off by a factor of 2."}, "notes": ["Mg and Zn are ordered here on sites with like surroundings, over which a real sample may mix them at random. The conductivity is the ordered model's. Scattering by disorder is left out, so the disordered alloy's may be several times lower, above all where it mixes unlike masses.", "The conductivity is a mean over directions, for the perfect lattice as it is at 0 K, whether or not that survives to this temperature.", "The force constants were fitted to the forces in 150 randomly displaced supercells, with Born charges found by perturbation theory with r²SCAN.", "The strongest bonds set the cubic forces' share, which says little of a loosely held atom.", "The carriers' medians are weighted by the heat that each mode carries, and that of the free path needn't be the product of the other two. These medians follow whichever modes still carry the heat, so more scattering can raise them.", "Branches are counted from the lowest at each wavevector.", "The phonons' mesh has 3,971 wavevectors, and a listed mode's share of the heat is that of all its equivalent wavevectors together. The modes nearest Γ also stand for the longer waves that the mesh misses, so their shares, and those of the lowest frequencies, depend on the mesh.", "Tunnelling between branches is in the conductivity, and is left out of the shares of the heat and of the medians. Tunnelling isn't calculated again for any figure in grains, with one isotope or without four-phonon scattering.", "The grains' walls are taken to scatter every phonon.", "Wavevectors q are in the reciprocal axes of the conventional cell.", "The remaining notes are on the crystal's structure and ground state.", "The gap of an oxide of Zn, Cd, In or tetravalent Sn in r²SCAN is often half the real one."], "values": {"conductivity_W_per_m_K": 20, "conductivity_by_axis_W_per_m_K": {"a": 23, "b": 23, "c": 16}, "isotopically_pure_conductivity_W_per_m_K": 21, "conductivity_in_100_nm_grains_W_per_m_K": 14, "lattice_thermal_diffusivity_mm2_per_s": 6.2, "isochoric_heat_capacity_MJ_per_m3_K": 3.26, "heat_carriers": {"median_free_path_nm": 27, "median_speed_km_per_s": 3.3, "median_lifetime_ps": 8.6, "percent_of_heat_capacity_that_carries_half_the_heat": 2.9}, "frequency_below_which_heat_is_carried_cm-1": {"50%": 98, "90%": 255}, "percent_of_heat_by_frequency_cm-1": {"0 to 50": 21, "50 to 100": 30, "100 to 150": 16, "150 to 200": 11, "200 to 250": 11, "250 to 300": 5, "300 to 350": 2, "over 350": 5}, "percent_of_heat_by_branch": {"1": 24, "2": 25, "3": 23, "4": 13, "5": 10, "6": 4, "7 to 12": 3}, "modes_that_carry_the_most_heat": [{"branch": 3, "at": "q = (1/19, 0, 0)", "equivalent_wavevectors": 6, "frequency_cm-1": 42, "speed_km_per_s": 6.6, "lifetime_ps": 84, "percent_of_heat": 4.5}, {"branch": 2, "at": "q = (1/19, 0, 0)", "equivalent_wavevectors": 6, "frequency_cm-1": 23, "speed_km_per_s": 3.7, "lifetime_ps": 140, "percent_of_heat": 2.4}, {"branch": 3, "at": "q = (0, 1/19, 1/11)", "equivalent_wavevectors": 6, "frequency_cm-1": 56, "speed_km_per_s": 6.4, "lifetime_ps": 43, "percent_of_heat": 1.9}, {"branch": 3, "at": "q = (1/19, 0, 1/11)", "equivalent_wavevectors": 6, "frequency_cm-1": 56, "speed_km_per_s": 6.4, "lifetime_ps": 43, "percent_of_heat": 1.9}, {"branch": 1, "at": "q = (1/19, 0, 1/11)", "equivalent_wavevectors": 6, "frequency_cm-1": 29, "speed_km_per_s": 3.3, "lifetime_ps": 140, "percent_of_heat": 1.6}, {"branch": 1, "at": "q = (1/19, 0, 0)", "equivalent_wavevectors": 6, "frequency_cm-1": 20, "speed_km_per_s": 3.1, "lifetime_ps": 120, "percent_of_heat": 1.4}, {"branch": 2, "at": "q = (1/19, 1/19, 1/11)", "equivalent_wavevectors": 12, "frequency_cm-1": 40, "speed_km_per_s": 3.3, "lifetime_ps": 62, "percent_of_heat": 1.2}, {"branch": 1, "at": "q = (0, 1/19, 1/11)", "equivalent_wavevectors": 6, "frequency_cm-1": 27, "speed_km_per_s": 3.1, "lifetime_ps": 100, "percent_of_heat": 1.1}], "heat_capacity_weighted_anharmonic_linewidth_percent_of_frequency": 2.1, "cubic_forces_at_classical_thermal_displacements_percent_of_harmonic": 29, "four_phonon_percent_of_heat_carrying_phonons_scattering": 14, "tunnelling_percent_of_conductivity": 1}, "structure": {"cell": {"a": 3.261, "c": 5.128}, "sites": [["Mg", "1a", 0, 0, 0], ["Zn", "1b", "1/3", "2/3", 0.4939], ["O", "1a", 0, 0, 0.6131], ["O", "1b", "1/3", "2/3", 0.1078]], "relaxed_in": "r²SCAN", "starting_structure": "a calculated one from the Materials Project"}, "ground_state": {"method": "r²SCAN", "program": "dft", "energy_above_hull_meV_per_atom": 53, "magnetic_order": "none"}, "notes_on_the_results": {"notes": ["The conductivity would be 18% higher without four-phonon scattering, and 4% lower in the relaxation-time approximation.", "Our own correction for the longest sound waves, which phono3py's mesh samples poorly, gives 8% of the conductivity.", "A separate calculation of its harmonic spectrum, by frozen waves, found no imaginary mode at its own wavevectors."]}, "run_times": {"this_property": ["Drawing of randomly displaced supercells: 1 s on 4 vCPUs (AMD EPYC).", "r²SCAN single point, 154 runs: from 4 s (16 atoms, 2×2×2 k-mesh) to 17 s (32 atoms, 18 k-points) on 4 vCPUs, summing to 22 min.", "r²SCAN DFPT permittivity and Born charges with their ground state (4 atoms, 384 k-points, 384-point k-mesh for the density and further k-points of its own for the field's response): 14 s on 4 vCPUs (AMD EPYC).", "phono3py and FourPhonon, phonon Boltzmann transport with three-phonon scattering and randomly sampled four-phonon processes, after a fit of force constants to given forces (4 atoms, 3,971 three-phonon q-points): 4.1 min on 16 vCPUs (AMD EPYC).", "Together these used 2.6 vCPU-hours."]}}